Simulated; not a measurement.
{"title": "Selective deposition: MoO₂Cl₂ [dichlorodioxomolybdenum] on a layer of the inhibitor MeSO₃H [methanesulfonic acid] on bare Mo(110)", "layer": {"each_molecule_binds_by": "MeSO₃H → CH₃SO₃* + ½ H₂", "molecules_in_the_full_cell": 9, "molecules_per_nm2": 5.9, "note": "The layer is taken as given here, whether or not it would form and last at a process's temperature."}, "notation": "A star marks what is bound to the surface, and an inhibitor's group is written as its formula in square brackets.", "series": [{"series": "Selective deposition: MoO₂Cl₂ [dichlorodioxomolybdenum] on a layer of MeSO₃H [methanesulfonic acid] on each surface", "what_changes": "the surface"}, {"series": "Selective deposition: each precursor on a layer of MeSO₃H [methanesulfonic acid] on bare Mo(110)", "what_changes": "the precursor"}, {"series": "Selective deposition: MoO₂Cl₂ [dichlorodioxomolybdenum] on a layer of each inhibitor on bare Mo(110)", "what_changes": "the inhibitor"}], "method": {"slab": "The slab was cut from the bulk crystal, with 4 atomic layers. The lowest 2 are held at the bulk's places. Its pattern was then repeated in a wider cell. Learned potentials proposed the layer's packing. For this record DFT relaxed all but the 44 held atoms of the slab's 160 (Mo₈₈C₉H₂₇S₉O₂₇), in a periodic cell of 12.96 by 13.34 Å at 117° (1.54 nm²) that is 30 Å high. Those atoms and that height are the full layer's.", "dft": "Plane-wave PAW DFT, with a cutoff of 540 eV (around which the plane waves fade out), a 2×2 mesh of k-points shifted from Γ by 0.5 and 0.5 of a step, Gaussian smearing of 0.2 eV and a dipole correction. Each gas is one molecule in a box, at the same cutoff. Structures were converged on r²SCAN+rVV10's own forces, to 0.05 eV/Å, or at worst 0.1, unless a doubt says otherwise, by our optimiser, in which a learned potential only chooses the next point. Each energy is then a single point with a search for lower electronic states, magnetic ones included. The values in optB88-vdW and rev-vdW-DF2 are such single points on r²SCAN+rVV10's structures, and not those methods' own minima or saddles.", "search": "The structures were proposed by the potential PET-MAD (PET-MAD-S 1.6, learned from r²SCAN without spin), with D3(BJ) added. For binding, the whole precursor was dropped on the layer from up to 32 starts, and the lowest were briefly annealed with the layer. A reaction's own start counts as bound too, unless the potential's way in to it has a hump that would hinder it. A lower start behind such a hump is noted, or listed as a reaction if it binds by over 1.8 eV. Each search's energies count from the lowest, in DFT, of a few forms of the layer alone, among them any lower one that it had itself made. These reactions were searched, unless a note says otherwise: the sort that is fastest on the clean face and up to two others, at the roomiest places that the layer leaves, and the likeliest of a few sorts of attack on the inhibitor. For each, the precursor was lowered into the layer from up to 32 starts, held with its bonds half made, and annealed. The lowest structures were climbed to saddles, or scanned along those bonds. Where the top was low, the precursor was also drawn back out by stages, to look for a higher point on its way in. DFT then converged the best path's top and its products, but didn't follow the path between them. A saddle has a negative curvature in DFT along the reacting bonds, and may have soft unstable motions besides. Where none was reached, the top is a structure that springs held, without the springs' energy, which can lie above or below the true saddle. Where the way in has a top too, the values are for the one whose free energy at 500 K is estimated to be higher, and each rate takes whichever is higher by its own method and temperature. A second learned potential also annealed some of the best structures, and its structure is used where DFT found that clearly lower. A lower pose or path, or another reaction altogether, may exist.", "warnings": "The optimiser's points go through the program's interface for dynamics, which can warn of a trajectory's energy whenever the search jumps to an unrelated structure. A real change of electronic state at a given structure shows against its single point, and is then listed as a doubt.", "states": "All of these are r²SCAN+rVV10's, unless a key names another method. An atom's number is its place in the cell, and a bonded neighbour is any atom within about 1.3 times the sum of the covalent radii, which at a saddle can be a mere contact. Energies count from the surface before the step, with any arriving gas far away. Atoms' moments are Hirshfeld's. The dipole is the whole cell's, and is positive where its positive end is on top. The room above a site is the mean distance to the inhibitors' nearest heavy atom from points 1.5, 3 and 4.5 Å above it, each counted up to 6 Å. Positions are those of the precursor and the atoms that hold it, with the vacuum along +z.", "rates": "Rates are by transition-state theory, from each named method's energies on r²SCAN+rVV10's structures, with a value for each temperature. The spread is the range of the methods' logarithms. rev-vdW-DF2 and optB88-vdW are close kin, so their agreement shows little. Gases are ideal, with their translation, rigid rotation, symmetry number and spin. Vibrations from the clean face are r²SCAN+rVV10's harmonic ones for the same sort of state without the inhibitor, so they leave out any entropy that crowding takes. Estimated vibrations come from a rule of ours, which turns a gas's rigid motions into soft vibrations and is fitted to calculated ones, so their prefactors are only typical ones. On 919 calculated states, most of them outside that fit, it misses the free energy's thermal part by 12% on average (about 13-fold in a rate at 280 °C), and by far more with bulky ligands, so it's shifted to match a like calculated state where there is one. Every site is taken to cover 0.2 nm², to match the calculated one, to ignore its neighbours and to trap each molecule that strikes it while it's empty. Desorption follows from that by detailed balance. “At once” marks a constant over kT/h, about 10¹³ s⁻¹, where this theory fails and no spread is given. A reaction's rate is how fast an unreacted site is converted for good, if that were its only reaction. A product can fall back until its by-product leaves, or until a further step uses it up, which is assumed to take a second. Only the time that a site spends unreacted is counted, so a rate can exceed that step's. The rate includes the wait for a molecule, so it can't exceed the collisions, and methods that all reach that limit may still differ on the barrier. Tunnelling, other conformers and a weakly bound molecule's free gliding are left out, so the spread isn't the whole error. These are single steps on an ideal face, and not rates of growth. An unbonded top on the way in has a loose molecule's estimate, plus 0.14 eV at 500 K, which is the mean excess of six such tops' own vibrations on oxides."}, "known_errors": ["This method's transition states missed our check against measurements: r²SCAN+rVV10 put 18 of 19, mostly of small molecules on silicon and metals, lower against the gas than experiments do, and was off by 0.38 eV on average (76% of their mean size, or 3.7 decades in a rate at 250 °C), and rev-vdW-DF2 by 0.30 eV (59%). A second check judged r²SCAN+rVV10's mean errors by pass marks that we fixed beforehand. Its measurements are mostly of small molecules, and its desorptions mostly of weakly bound ones, near 200 K. The 55 free-energy barriers to desorption from metals were 22% off, mostly too high, which passes, but is no better than guessing one value for all (rev-vdW-DF2 was 30% off, mostly too low, and misses). Without Au and Ag r²SCAN+rVV10's error is 32%, which would miss. The 31 on bare oxides and graphite were 18% off, which passes (rev-vdW-DF2 was 29% off, and misses). The 20 prefactors of desorption were 1.5 decades off, mostly too high, which only just passes, but is no better than guessing one value for all. The 16 free-energy barriers to a first reaction on metals were 26% off, mostly too low, which misses (rev-vdW-DF2 was 26% off, mostly too low, and misses). The 14 free-energy barriers to a layer's decomposition on metals were 51% off, mostly too high, which misses, and is no better than guessing one value for all (rev-vdW-DF2 was 50% off, and misses). The worst was four times too high, in a perfect layer that left its fragments no free site, and 3 more layers gave no value. The 10 chances that a precursor reacts at a collision were 4.2 decades off, too high in 8, which misses, and is no better than guessing one value for all (rev-vdW-DF2 was 4.0 decades off, too high in 8, and misses). About half of those references are our estimates from the dose that saturates a face, whereas the calculation is for its best site. The 12 chances that H₂ or CH₄ reacts at a collision with a metal were 1.6 decades off, too high in 12, which passes (rev-vdW-DF2 was 1.0 decades off, too high in 10, and passes). The 43 full layers' densities were 27% off, which misses. On metals the outcome was right for 42 of 43 molecules that react on heating, and 18 of 27 that leave whole, which misses. Another 5 of its slowest cases hadn't ended. No rate was checked for a precursor of Mo, Ru or Hf, on a native oxide, or for any precursor on a layer.", "The layer is one packing in a small periodic cell, on an ideal slab, and a missing molecule repeats in every cell. A real layer has a range of gaps, and boundaries and dirt, and can spread aside to make room. A co-reactant can also change it, as by hydrolysing a silane's remaining ligands. So these numbers don't say whether a real film grows. No barrier in a layer has been checked against a measurement.", "Forty cases on layers were searched again, from another seed and with twice the effort. In r²SCAN+rVV10, 76 bound states moved by 0.06 eV on average (5% of the binding), and three were lower by 0.2 to 0.9 eV. 126 reactions' tops moved by 0.15 eV (13% of their mean distance from the gas's level): 12 were lower by 0.2 to 1.3 eV, and 14 higher by 0.2 to 1.0. So the fastest rate at 250 °C moved over a hundredfold on 17 of 75 faces. Both searches share their potentials and their rules for sites, and can miss the same path.", "Outside the rates, energies are electronic ones, extrapolated to no smearing, with no zero-point, thermal or entropy terms and no spin–orbit coupling. They hold for this slab and coverage, and the slab's size wasn't varied for this case.", "These are calculated steps on ideal slabs, and no forecast of whether or where a film grows, even where the methods agree. A rule that we built on such steps called 22 of 50 published cases of selective deposition rightly (44%), where always saying “no selectivity” gets 25."], "on_the_full_layer": {"the_layer_alone": {"room_above_the_roomiest_site_Å": 1.7, "work_function_eV": 3.28, "dipole_e_Å": 1.31}, "binding": {"value": {"quantity": "adsorption energy of the whole precursor, which is negative where it binds", "eV": {"r²SCAN+rVV10": -0.96, "optB88-vdW": -0.96, "rev-vdW-DF2": -0.78}, "agreement": "The slab's 3 methods with dispersion agree on the sign, and span 0.18 eV, or 19% of r²SCAN+rVV10's value."}, "held_by": "bonding of its Mo to an inhibitor's O", "shortest_distances_Å": {"its Mo to an inhibitor's O": 2.27}, "height_of_its_Mo_above_the_undisturbed_layer's_highest_heavy_atom_Å": 2.2, "bader_charge_of_the_bound_molecule_e": -0.3}, "reactions": [{"sort": "scission of its Mo–Cl bond", "equation": "MoO₂Cl₂ → MoO₂Cl* + Cl*"}, {"sort": "scission of its Mo–O bond", "equation": "MoO₂Cl₂ → MoOCl₂* + O*"}, {"sort": "an attack at the O that anchors the inhibitor, with a ligand going to the face's Mo", "equation": "[CH₃O₃S]* + MoO₂Cl₂ → Cl* + [CH₃O₃S]MoO₂Cl*", "outcome": "DFT converged a saddle, which in the learned potential leads from the whole precursor to the products. The top of the way in is no saddle, but a structure with the precursor's bonds to the surface held as at the start of the learned potential's path, which was the highest point on its way in.", "doubts": ["Some of these results are doubtful; see the notes after them."], "values": [{"quantity": "energy of the saddle, from the layer and the gas apart", "eV": {"r²SCAN+rVV10": 0.91, "optB88-vdW": 0.99, "rev-vdW-DF2": 1.17}, "agreement": "The slab's 3 methods with dispersion agree on the sign, and span 0.26 eV, or 29% of r²SCAN+rVV10's value."}, {"quantity": "barrier, from the bound precursor to the saddle", "eV": {"r²SCAN+rVV10": 1.87, "optB88-vdW": 1.95, "rev-vdW-DF2": 1.95}, "agreement": "The slab's 3 methods with dispersion span 0.08 eV, or 4% of r²SCAN+rVV10's value."}, {"quantity": "reaction energy with all the products on the surface, from the layer and the gas apart", "eV": {"r²SCAN+rVV10": -0.28, "optB88-vdW": -0.43, "rev-vdW-DF2": -0.36}, "agreement": "The slab's 3 methods with dispersion agree on the sign, and span 0.15 eV, or 54% of r²SCAN+rVV10's value."}], "states": [{"state": "the top of the way in", "energy_eV": 0.68, "height_of_its_Mo_above_the_undisturbed_layer's_highest_heavy_atom_Å": 0.6}, {"state": "the reaction's top", "energy_eV": 0.91, "lengths_Å": {"Mo161–O157": 2.52, "Mo161–Cl164": 4.03, "Cl164–Mo87": 2.45}, "height_of_its_Mo_above_the_undisturbed_layer's_highest_heavy_atom_Å": 1.3, "bonded_neighbours_Å": {"Mo87": "Cl164 2.45, 10 Mo at 2.62 to 3.16", "O157": "S154 1.47, Mo161 2.52", "Mo161": "O163 1.70, O162 1.70, O155 2.08, O157 2.52, Cl165 2.29, S154 2.82", "Cl164": "Mo87 2.45, Mo69 2.55, Mo67 2.62"}, "bader_charges_e": {"Mo87": 0.22, "O157": -1.38, "Mo161": 2.4, "Cl164": -0.6}, "moments_muB": {"cell": 0.6, "Mo87": 0.0, "O157": 0.02, "Mo161": 0.46, "Cl164": 0.0}, "work_function_eV": 4.45, "dipole_e_Å": 0.32}, {"state": "the products on the surface", "energy_eV": -0.28, "lengths_Å": {"Mo161–O157": 2.24, "Mo161–Cl164": 6.35, "Cl164–Mo87": 2.61}, "height_of_its_Mo_above_the_undisturbed_layer's_highest_heavy_atom_Å": 3.3, "bonded_neighbours_Å": {"Mo87": "Cl164 2.61, 10 Mo at 2.61 to 3.22", "O157": "S154 1.50, Mo161 2.24", "Mo161": "O163 1.69, O162 1.69, O155 2.10, O157 2.24, Cl165 2.27, S154 2.79", "Cl164": "Mo67 2.47, Mo87 2.61, Mo83 2.62"}, "bader_charges_e": {"Mo87": 0.19, "O157": -1.36, "Mo161": 2.5, "Cl164": -0.61}, "moments_muB": {"cell": 0.32, "Mo87": 0.0, "O157": 0.01, "Mo161": 0.24, "Cl164": 0.0}, "work_function_eV": 4.46, "dipole_e_Å": 0.31}], "notes_on_the_results": {"doubts": ["Its product has a MoCH₃SO₅Cl with no bond to the face or the layer. Whether that would stay wasn't calculated."]}}], "rates": {"celsius": [250, 400, 550], "gas_pressure_Pa": 10, "log10_collisions_with_a_site_per_second": [4.2, 4.2, 4.1], "the_whole_molecule": {"vibrations": "estimated", "entropy_of_adsorption_J_per_mol_K_at_400_C_and_1_bar": -196, "desorption": {"log10_prefactor_per_second_at_400_C": 18.2, "arrhenius_activation_energy_eV_at_400_C": {"r²SCAN+rVV10": 0.85, "optB88-vdW": 0.85}, "log10_rate_constant_per_second": {"r²SCAN+rVV10": [9.9, 11.8, 13.0], "rev-vdW-DF2": [11.7, "at once", "at once"], "optB88-vdW": [10.0, 11.8, 13.0], "spread": [1.8, null, null]}}, "log10_share_of_sites_taken_if_it_did_not_react": {"r²SCAN+rVV10": [-5.7, -7.7, -8.8], "rev-vdW-DF2": [-7.5, -9.0, -10.0], "optB88-vdW": [-5.7, -7.7, -8.8], "spread": [1.8, 1.3, 1.2]}}, "reactions": [{"equation": "MoO₂Cl₂ → MoO₂Cl* + Cl*"}, {"equation": "MoO₂Cl₂ → MoOCl₂* + O*"}, {"equation": "[CH₃O₃S]* + MoO₂Cl₂ → Cl* + [CH₃O₃S]MoO₂Cl*, where the inhibitor's group is in square brackets", "note": "By r²SCAN+rVV10 at 250 °C its product mostly falls back, so its rate rests on the assumed further step, and would be higher if that is quicker.", "vibrations": "estimated", "over_its_transition_state_from_the_bound_molecule": {"log10_prefactor_per_second_at_400_C": 13.2, "log10_rate_constant_per_second": {"r²SCAN+rVV10": [-5.3, -1.2, 1.4], "rev-vdW-DF2": [-6.1, -1.8, 0.9], "optB88-vdW": [-6.2, -1.8, 0.9], "spread": [0.9, 0.6, 0.5]}}, "log10_rate_per_site_per_second_if_it_were_the_only_reaction": {"r²SCAN+rVV10": [-12.4, -12.8, -13.0], "rev-vdW-DF2": [-13.6, -12.2, -12.5], "optB88-vdW": [-11.9, -11.6, -12.1], "spread": [1.7, 1.2, 0.9]}}]}}, "on_the_layer_with_one_molecule_missing": {"the_layer_alone": {"room_above_the_roomiest_site_Å": 1.9, "work_function_eV": 2.15, "dipole_e_Å": 2.27}, "binding": {"value": {"quantity": "adsorption energy of the whole precursor, which is negative where it binds", "eV": {"r²SCAN+rVV10": -1.35, "optB88-vdW": -1.32, "rev-vdW-DF2": -1.14}, "agreement": "The slab's 3 methods with dispersion agree on the sign, and span 0.21 eV, or 16% of r²SCAN+rVV10's value."}, "held_by": "bonding of its Mo to an inhibitor's O", "shortest_distances_Å": {"its Mo to an inhibitor's O": 2.39}, "height_of_its_Mo_above_the_undisturbed_layer's_highest_heavy_atom_Å": 2.0, "bader_charge_of_the_bound_molecule_e": -0.6, "notes_on_the_results": {"doubts": ["The search met a form of the layer that lies 0.31 eV below the one that it was given, and its energies count from that."]}}, "reactions": [{"sort": "scission of its Mo–Cl bond", "equation": "MoO₂Cl₂ → MoO₂Cl* + Cl*", "outcome": "DFT converged a saddle, which in the learned potential leads from the whole precursor to the products.", "doubts": ["Some of these results are doubtful; see the notes after them."], "values": [{"quantity": "energy of the saddle, from the layer and the gas apart", "eV": {"r²SCAN+rVV10": -0.79, "optB88-vdW": -0.72, "rev-vdW-DF2": -0.46}, "agreement": "The slab's 3 methods with dispersion agree on the sign, and span 0.33 eV, or 42% of r²SCAN+rVV10's value."}, {"quantity": "barrier, from the bound precursor to the saddle", "eV": {"r²SCAN+rVV10": 0.55, "optB88-vdW": 0.6, "rev-vdW-DF2": 0.68}, "agreement": "The slab's 3 methods with dispersion span 0.13 eV, or 24% of r²SCAN+rVV10's value."}, {"quantity": "reaction energy with all the products on the surface, from the layer and the gas apart", "eV": {"r²SCAN+rVV10": -0.82, "optB88-vdW": -0.75, "rev-vdW-DF2": -0.49}, "agreement": "The slab's 3 methods with dispersion agree on the sign, and span 0.33 eV, or 40% of r²SCAN+rVV10's value."}], "states": [{"state": "the reaction's top", "energy_eV": -0.79, "lengths_Å": {"Mo153–Cl156": 3.32, "Cl156–Mo80": 2.46}, "height_of_its_Mo_above_the_undisturbed_layer's_highest_heavy_atom_Å": 0.7, "bonded_neighbours_Å": {"Mo80": "Cl156 2.46, 10 Mo at 2.63 to 3.17", "Mo153": "O155 1.70, O154 1.71, O117 2.11, Cl157 2.31", "Cl156": "Mo80 2.46, Mo70 2.52"}, "bader_charges_e": {"Mo80": 0.21, "Mo153": 2.29, "Cl156": -0.6}, "moments_muB": {"cell": 0.99, "Mo80": 0.0, "Mo153": 0.79, "Cl156": 0.01}, "work_function_eV": 3.84, "dipole_e_Å": 0.84}, {"state": "the products on the surface", "energy_eV": -0.82, "lengths_Å": {"Mo153–Cl156": 3.7, "Cl156–Mo80": 2.45}, "height_of_its_Mo_above_the_undisturbed_layer's_highest_heavy_atom_Å": 0.9, "bonded_neighbours_Å": {"Mo80": "Cl156 2.45, 10 Mo at 2.63 to 3.17", "Mo153": "O155 1.70, O154 1.71, O117 2.09, Cl157 2.33", "Cl156": "Mo80 2.45, Mo70 2.52"}, "bader_charges_e": {"Mo80": 0.22, "Mo153": 2.29, "Cl156": -0.59}, "moments_muB": {"cell": 1.0, "Mo80": 0.0, "Mo153": 0.79, "Cl156": 0.0}, "work_function_eV": 3.81, "dipole_e_Å": 0.86}], "positions_Å": {"the reaction's top": "Mo70 3.46 5.90 12.60; Mo80 3.01 3.23 12.59; O117 2.61 6.82 16.34; Mo153 3.78 5.74 17.72; O154 4.73 6.99 18.39; O155 4.57 4.23 17.65; Cl156 3.32 4.48 14.68; Cl157 1.90 5.46 19.04"}, "notes_on_the_results": {"doubts": ["The search met a form of the layer that lies 0.31 eV below the one that it was given, and its energies count from that.", "The search moved inhibitors by up to 3.1 Å across the face, and the energies include that. No barrier to those moves was calculated, so the layer may block more than this shows.", "The single point of the reaction's top lies 0.32 eV below the run that made its structure, so the two are probably in different electronic states."]}}], "not_searched": ["No further reaction was searched, since in the learned potential the precursor reacts freely with the face itself."], "rates": {"celsius": [250, 400, 550], "gas_pressure_Pa": 10, "log10_collisions_with_a_site_per_second": [4.2, 4.2, 4.1], "the_whole_molecule": {"vibrations": "estimated", "entropy_of_adsorption_J_per_mol_K_at_400_C_and_1_bar": -196, "desorption": {"log10_prefactor_per_second_at_400_C": 18.2, "arrhenius_activation_energy_eV_at_400_C": {"r²SCAN+rVV10": 1.23, "rev-vdW-DF2": 1.02, "optB88-vdW": 1.2}, "log10_rate_constant_per_second": {"r²SCAN+rVV10": [6.3, 9.0, 10.6], "rev-vdW-DF2": [8.3, 10.5, 11.9], "optB88-vdW": [6.6, 9.2, 10.8], "spread": [2.0, 1.5, 1.3]}}, "log10_share_of_sites_taken_if_it_did_not_react": {"r²SCAN+rVV10": [-2.1, -4.8, -6.5], "rev-vdW-DF2": [-4.0, -6.3, -7.8], "optB88-vdW": [-2.3, -5.0, -6.7], "spread": [1.9, 1.5, 1.3]}}, "reactions": [{"equation": "MoO₂Cl₂ → MoO₂Cl* + Cl*", "note": "By r²SCAN+rVV10 at 250 °C its product mostly falls back, so its rate rests on the assumed further step, and would be higher if that is quicker, as when its parts move apart on the metal or one of them desorbs.", "vibrations": "from the clean face and estimated", "over_its_transition_state_from_the_bound_molecule": {"log10_prefactor_per_second_at_400_C": 13.2, "arrhenius_activation_energy_eV_at_400_C": {"r²SCAN+rVV10": 0.61, "rev-vdW-DF2": 0.74, "optB88-vdW": 0.66}, "log10_rate_constant_per_second": {"r²SCAN+rVV10": [7.4, 8.6, 9.5], "rev-vdW-DF2": [6.1, 7.7, 8.7], "optB88-vdW": [6.9, 8.3, 9.2], "spread": [1.3, 0.9, 0.8]}}, "log10_reverse_rate_constant_per_second": {"r²SCAN+rVV10": [12.4, 12.6, 12.7], "rev-vdW-DF2": [12.3, 12.5, 12.7], "optB88-vdW": [12.4, 12.6, 12.7], "spread": [0.1, 0.1, 0.0]}, "log10_rate_of_first_reaching_its_product_per_site_per_second": {"r²SCAN+rVV10": [4.2, 3.7, 3.0], "rev-vdW-DF2": [2.1, 1.3, 0.9], "optB88-vdW": [4.1, 3.2, 2.5], "spread": [2.1, 2.4, 2.1]}, "log10_rate_per_site_per_second": {"r²SCAN+rVV10": [-7.1, -8.7, -9.7], "rev-vdW-DF2": [-10.3, -11.2, -11.7], "optB88-vdW": [-7.8, -9.3, -10.2], "spread": [3.2, 2.5, 2.0]}}]}}, "run_times": ["annealing of the layer with the learned potential PET-MAD and D3(BJ), 2 runs (152 to 160 atoms): 535 to 620 s each on 16 vCPUs (AMD EPYC).", "search for the precursor's poses on the layer with the learned potential PET-MAD and D3(BJ), 2 runs (157 to 165 atoms): 726 to 1,055 s each on 16 vCPUs (AMD EPYC).", "search for the precursor's reaction in the layer with the learned potential PET-MAD and D3(BJ), 4 runs (157 to 165 atoms): 2,001 to 3,593 s each on 16 vCPUs (AMD EPYC, Intel Xeon).", "r²SCAN+rVV10 relaxation of a molecule in the DFT code, with the learned potential PET-MAD choosing the steps (5 atoms): 22 s on 8 vCPUs (AMD EPYC).", "r²SCAN+rVV10 single point of a molecule in the DFT code, with a search for lower electronic states (5 atoms): 33 s on 8 vCPUs (AMD EPYC).", "r²SCAN+rVV10 relaxation, with the learned potential PET-MAD choosing the steps, 18 runs (152 to 165 atoms): 86 to 1,722 s each on 16 vCPUs (AMD EPYC, Intel Xeon).", "anneals by molecular dynamics, and relaxations with a learned potential, and not DFT, 8 runs (157 to 165 atoms): 69 to 244 s each on one shared H100.", "r²SCAN+rVV10 single point, with a search for lower electronic states, 16 runs (152 to 165 atoms): 1,789 to 7,997 s each on 16 vCPUs (AMD EPYC, Intel Xeon).", "r²SCAN+rVV10 held relaxation, with the learned potential PET-MAD choosing the steps, 4 runs (157 to 165 atoms): 267 to 586 s each on 16 vCPUs (AMD EPYC, Intel Xeon).", "r²SCAN+rVV10 held relaxation, with the learned potential PET-MAD choosing the steps, 3 runs (157 to 165 atoms): 501 to 2,776 s each on 32 vCPUs (AMD EPYC, Intel Xeon).", "r²SCAN+rVV10 single point, with a search for lower electronic states, 10 runs (157 to 165 atoms): 520 to 2,887 s each on 32 vCPUs (AMD EPYC, Intel Xeon).", "r²SCAN+rVV10 relaxation, with the learned potential PET-MAD choosing the steps, 4 runs (157 to 165 atoms): 681 to 2,050 s each on 32 vCPUs (AMD EPYC, Intel Xeon).", "r²SCAN+rVV10 search for a saddle in the DFT code, with the learned potential PET-MAD choosing the steps, 5 runs (157 to 165 atoms): 329 to 2,759 s each on 16 vCPUs (AMD EPYC, Intel Xeon).", "r²SCAN+rVV10 search for a saddle in the DFT code, with the learned potential PET-MAD choosing the steps, 3 runs (157 to 165 atoms): 1,212 to 6,114 s each on 32 vCPUs (AMD EPYC, Intel Xeon).", "rev-vdW-DF2 single point, with a search for lower electronic states, 5 runs (152 to 165 atoms): 853 to 1,587 s each on 16 vCPUs (AMD EPYC, Intel Xeon).", "optB88-vdW single point, with a search for lower electronic states, 5 runs (152 to 165 atoms): 630 to 3,691 s each on 16 vCPUs (AMD EPYC, Intel Xeon).", "rev-vdW-DF2 single point of a molecule in the DFT code, with a search for lower electronic states (5 atoms): 16 s on 8 vCPUs (AMD EPYC).", "optB88-vdW single point of a molecule in the DFT code, with a search for lower electronic states (5 atoms): 15 s on 8 vCPUs (AMD EPYC).", "rev-vdW-DF2 single point, with a search for lower electronic states, 11 runs (157 to 165 atoms): 398 to 1,600 s each on 32 vCPUs (Intel Xeon).", "optB88-vdW single point, with a search for lower electronic states, 11 runs (157 to 165 atoms): 297 to 2,629 s each on 32 vCPUs (AMD EPYC, Intel Xeon)."]}